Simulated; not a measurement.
{"formula": "TlSrBr3", "space_group": "P2_1/m", "property": "electric field gradients and quadrupole couplings", "method": {"name": "r²SCAN+rVV10", "program": "dft", "known_error": "In our tests on 74 crystals, 83 quadrupole couplings of various elements lay typically 10% from the measured ones, and within 25% four times in five, though small ones can be far off."}, "notes": ["The gradients are for atoms at rest. Vzz is the tensor's principal value of largest size. A coupling is the size of eQVzz/h, for the isotope's tabulated quadrupole moment Q (Stone, IAEA, INDC(NDS)-0833, 2021). A site's number counts its element's sites in the structure's order.", "Spin–orbit coupling is left out, which can move the gradients at and beside Tl. In our tests it moved some heavy elements' by next to nothing, and Bi's in Bi₂Se₃ by over half.", "We haven't compared a gradient at Tl with measurement, so the known error doesn't cover it.", "The remaining notes are on the crystal's structure and ground state.", "Without spin–orbit coupling, the gap in r²SCAN+rVV10 of a halide of Tl or Pb is typically about 10% too narrow.", "With spin–orbit coupling a gap in r²SCAN+rVV10 is usually too narrow, so it needn't be nearer the real one than the gap without."], "caution": "Some of these results are doubtful; see the notes after them.", "values": {"sites": {"Tl": {"Vzz_1e21_V_per_m2": -4.6, "asymmetry": 0.85}, "Sr": {"Vzz_1e21_V_per_m2": 2.69, "asymmetry": 0.12, "isotope": "87Sr", "quadrupole_coupling_size_MHz": 19.8, "highest_NQR_line_MHz": 3.3}, "Br1": {"Vzz_1e21_V_per_m2": 4.65, "asymmetry": 0.03, "Vzz_axis": "towards a neighbouring Sr", "isotope": "79Br", "quadrupole_coupling_size_MHz": 34.7, "highest_NQR_line_MHz": 17.4}, "Br2": {"Vzz_1e21_V_per_m2": -5.36, "asymmetry": 0.26, "Vzz_axis": "at 68° to its shortest bond (to Sr)", "isotope": "79Br", "quadrupole_coupling_size_MHz": 40.0, "highest_NQR_line_MHz": 20.2}, "Br3": {"Vzz_1e21_V_per_m2": 2.05, "asymmetry": 0.82, "Vzz_axis": "along b", "isotope": "79Br", "quadrupole_coupling_size_MHz": 15.3, "highest_NQR_line_MHz": 8.44}}}, "structure": {"cell": {"a": 9.145, "b": 4.493, "c": 8.845, "beta": 93.61}, "sites": [["Tl", "2e", 0.2106, 0.25, 0.3822], ["Sr", "2e", 0.3326, 0.25, 0.8424], ["Br", "2e", 0.0324, 0.25, 0.6975], ["Br", "2e", 0.6069, 0.25, 0.3716], ["Br", "2e", 0.6697, 0.25, 0.9189]], "relaxed_in": "r²SCAN+rVV10", "starting_structure": "a calculated one from the Alexandria database"}, "ground_state": {"method": "r²SCAN+rVV10", "program": "dft", "energy_above_hull_meV_per_atom": 64, "magnetic_order": "none"}, "notes_on_the_results": {"notes": ["By Löwdin's projections, Br1's p orbital along the axis of Vzz holds 1.77 electrons, and the two across it 1.82 each on average; Br2's p orbital along the axis of Vzz holds 1.83 electrons, and the two across it 1.79 each on average; Br3's p orbital along the axis of Vzz holds 1.80 electrons, and the two across it 1.81 each on average. These counts move charge from anions to cations, so they compare only between sites with like neighbours, and to about 0.03 electron. In our tests an imbalance of under 0.2 electron followed the gradient poorly.", "Where the asymmetry is near 1, Vzz's sign and axis say little.", "The remaining notes are on the crystal's structure and ground state.", "Another structure of this formula, one built by analogy with a form of TlCaBr₃, in space group Cmcm, lies 33 meV per atom below the crystal."]}, "run_times": {"this_property": ["r²SCAN+rVV10 single point with electric field gradients (10 atoms, 108 k-points): 12 s on 16 vCPUs (Intel Xeon).", "r²SCAN+rVV10 single point (10 atoms, 108 k-points): 15 s on 16 vCPUs (Intel Xeon).", "Together these used 7.2 vCPU-minutes."]}}